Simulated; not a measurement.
{"formula": "RaMg2Bi2", "space_group": "P-3m1", "property": "refractive index and optical absorption", "method": {"name": "r²SCAN with spin–orbit coupling, by independent particles, with the shift that would give HSE06's gap without the coupling, and without excitons, local fields or phonons", "program": "dft", "known_error": "In our tests it missed 15 measured gaps of compounds of Tl, Pb or Bi by 0.4 eV on average, mostly too low, and eight refractive indices were 4% too high."}, "notes": ["Each transition is smeared by 0.1 eV, which limits how well an onset is placed.", "The remaining notes are on the crystal's structure and ground state.", "Nearly all the compounds of Ra from which the hull is built are copies of like elements' compounds, so a missing competing phase is likelier than usual.", "The ground state's two gaps alone don't show whether spin–orbit coupling has inverted the bands.", "Without spin–orbit coupling, the gap in r²SCAN+rVV10 of a compound of Pb, Bi or Po can be far wider than the real one, as it is in PbTe and Bi₂Te₃.", "With spin–orbit coupling a gap in r²SCAN+rVV10 is usually too narrow, unless the bands are inverted, so it needn't be nearer the real one than the gap without."], "values": {"refractive_index_at_long_wavelengths": 3.54, "electronic_permittivity": 12.5, "refractive_index_at_589_nm": 3.92, "refractive_index_at_589_nm_by_polarisation": {"across c": 4.1, "along c": 3.55}, "birefringence_at_long_wavelengths": 0.055, "birefringence_at_589_nm": 0.551, "abbe_number": null, "onset_of_direct_absorption_at_1_per_μm_eV": 0.55, "onset_above_band_gap_eV": 0.27, "onset_of_direct_absorption_at_10_per_μm_eV": 1.53, "direct_absorption_at_589_nm_per_μm": 22, "efficiency_of_an_ideal_solar_cell_0.5_μm_thick_by_direct_absorption_percent": 3.8}, "structure": {"cell": {"a": 4.895, "c": 8.47}, "sites": [["Ra", "1a", 0, 0, 0], ["Mg", "2d", "1/3", "2/3", 0.3802], ["Bi", "2d", "1/3", "2/3", 0.7288]], "relaxed_in": "r²SCAN+rVV10", "starting_structure": "a guess, made by putting other elements into another crystal's structure, with its cell estimated from like compounds, by learned potentials and a fit to DFT's volumes"}, "ground_state": {"method": "r²SCAN+rVV10", "program": "dft", "energy_above_hull_meV_per_atom": 0, "magnetic_order": "none"}, "notes_on_the_results": {"notes": ["Every transition is moved down by 0.03 eV, which without the coupling would make the least direct gap 0.85 eV, as in HSE06. The coupling narrows r²SCAN's least direct gap by 0.56 eV, to 0.31 eV, which the shift makes 0.28 eV. It narrows r²SCAN's band gap by 0.56 eV, and the same change turns the 0.85 eV in HSE06 into 0.28 eV.", "The polarisations' onsets lie close together: their spread, from where one reaches 1 per μm to where all do, is 0.01 eV.", "Up to 7 eV, the mean ε₂, smoothed by 0.1 eV, has a peak of 13 at 2.6 eV.", "Light of 589 nm lies above the direct gap, so the index there is the real part of a complex one, which we haven't tested and which can change fast with the wavelength. The mean index doesn't rise from 656 nm to 486, where it is 3.88 and 3.65, so it has no Abbe number.", "Sunlight (AM1.5G) offers 69.0 mA/cm² above the band gap of 0.28 eV, of which a film 500 nm thick on a mirror, with no reflection at its front, absorbs 62.6. With only the radiative loss of a perfect absorber with that gap, a film's efficiency would be 3.8%.", "Without the coupling, by the same functional and shift, absorption would reach 1 per μm at 1.02 eV, which is 0.17 eV above its band gap of 0.85 eV; the spread between polarisations would be 0.08 eV; at 589 nm the absorption would be 22 per μm and the index 4.25; a film's efficiency would be 24.3%."]}, "run_times": {"this_property": ["r²SCAN single point, 2 runs (5 atoms): 7 s (75 k-points) and 10 s (288 k-points) on 4 vCPUs (Intel Xeon).", "r²SCAN single point with band energies, 2 runs (5 atoms, 196 k-points): 11 s (bands at 4 k-points) and 26 s (bands at 125 k-points) on 4 vCPUs (Intel Xeon).", "HSE06 single point (5 atoms, 144 k-points): 13 s on 16 vCPUs (Intel Xeon).", "r²SCAN+SOC single point with band energies (5 atoms, 144 k-points, with a search for the band edges over many further k-points): 68 s on 16 vCPUs (Intel Xeon).", "r²SCAN+SOC ground state and band symmetries (5 atoms, 144 k-points): 35 s on 16 vCPUs (Intel Xeon).", "r²SCAN+SOC single point with independent-particle optics (5 atoms, 196 k-points, 12,544-point k-mesh for the optics, 72 empty bands): 19 min on 32 vCPUs (Intel Xeon).", "r²SCAN single point with independent-particle optics (5 atoms, 196 k-points, 12,544-point k-mesh for the optics, 36 empty bands): 3.9 min on 16 vCPUs (Intel Xeon).", "r²SCAN single point with independent-particle optics (5 atoms, 243 k-points, 36 empty bands, k·p interpolation between the k-points): 4.6 min on 4 vCPUs (Intel Xeon).", "Together these used 12 vCPU-hours."]}}